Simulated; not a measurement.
{"formula": "V5FeRu2", "space_group": "I4/mmm", "property": "magnetic moments under pressure", "method": {"name": "r²SCAN, from cells of slightly less and more volume with the shape and atoms relaxed, at 0 K", "program": "dft", "known_error": "In our tests of r²SCAN on three strongly magnetic metals, the net moment's fall with pressure was within 12% of the measured one in two of them, but three times too small in YFe₂, and in 29 crystals whose d ln m/d ln V was 1 or more, another meta-GGA found no magnetic order in half, and typically differed by a factor of two in the rest."}, "notes": ["The remaining notes are on the crystal's structure and ground state.", "r²SCAN puts the magnetic metals Cr, Fe and Co too low in energy beside many of their compounds, so one that has been made can seem unstable, most of all where that element is among its competing phases.", "r²SCAN can give a metal moments that are too large, or that the real one lacks, and can choose the wrong order."], "structure": {"cell": {"a": 4.174, "c": 11.923}, "sites": [["V", "2a", 0, 0, 0], ["V", "8g", 0, 0.5, 0.122], ["Fe", "2b", 0, 0, 0.5], ["Ru", "4e", 0, 0, 0.2507]], "relaxed_in": "r²SCAN", "starting_structure": "a calculated one from the Alexandria database"}, "values": {"log_moment_slope_with_log_volume": 7.78, "hydrostatic_bulk_modulus_GPa": 191}, "ground_state": {"method": "r²SCAN", "program": "dft", "energy_above_hull_meV_per_atom": 65, "magnetic_order": "ferrimagnetic"}, "notes_on_the_results": {"notes": ["With 2% less and more volume (steps of 0.02 in ln V), and the shape and atoms relaxed, in the same magnetic order, the pressure changes by +4.00 and −3.64 GPa, which is a bulk modulus of 191 GPa. Each 1% of volume changes a by 0.30% and c by 0.39%.", "The integral of the spin density's size, which is 0.67 μB per atom, changes by −15.47% when squeezed and by +15.65% when stretched, so d ln m/d ln V is 7.78. The net moment changes by −0.145 and +0.079 μB per formula unit."]}, "run_times": {"this_property": ["r²SCAN relaxation in a fixed cell, 5 runs (8 atoms, 864 k-points, spin-polarised): from 7 s (1 step) to 26 s (3 steps) on 16 vCPUs, summing to 86 s."]}}